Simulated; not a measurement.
{"formula": "Ba2CoF6", "space_group": "Cmce", "property": "electric field gradients and quadrupole couplings", "method": {"name": "r²SCAN+U (U = 2.3 eV on Co)", "program": "dft", "known_error": "In our tests on 74 crystals, none a known magnet or with a U, 83 quadrupole couplings lay typically 10% from the measured ones, but small ones can be far off, and in four salts with nearly degenerate d orbitals Fe's Mössbauer splittings were mostly 1.6 to 3 times too large."}, "notes": ["The gradients are for atoms at rest. Vzz is the tensor's principal value of largest size. A coupling is the size of eQVzz/h, for the isotope's tabulated quadrupole moment Q (Stone, IAEA, INDC(NDS)-0833, 2021). A site's number counts its element's sites in the structure's order.", "The gradients are those of the magnetic state, whose order, uneven filling of the orbitals or slight distortion can give a site a gradient or an asymmetry that the structure's symmetry forbids. Where it makes a site's atoms differ, the largest is given. An NQR line leaves out the hyperfine field of that order, which would split it.", "The remaining notes are on the crystal's structure and ground state.", "In our tests on five chlorides and bromides, the gap in r²SCAN with a U was up to 1.5 eV too narrow. We have tested no fluoride, whose gap may be several eV too narrow.", "r²SCAN+U can choose the wrong magnetic order, or give one to a crystal that really has none."], "caution": "Some of these results are doubtful; see the notes after them.", "structure": {"cell": {"a": 7.881, "b": 10.334, "c": 7.412}, "sites": [["Ba", "8f", 0, 0.1756, 0.3911], ["Co", "4a", 0, 0, 0], ["F", "8f", 0, 0.0779, 0.7359], ["F", "16g", 0.1676, 0.1385, 0.0756]], "relaxed_in": "r²SCAN+U (U = 2.3 eV on Co)", "starting_structure": "a calculated one from the Alexandria database"}, "values": {"sites": {"Ba": {"Vzz_1e21_V_per_m2": 11.0, "asymmetry": 0.09, "isotope": "137Ba", "quadrupole_coupling_size_MHz": 62.8, "highest_NQR_line_MHz": 31.4}, "Co": {"Vzz_1e21_V_per_m2": 9.3, "asymmetry": 0.89, "Vzz_axis": "at 71° to its shortest bond (to F)", "isotope": "59Co", "quadrupole_coupling_size_MHz": 94.4, "highest_NQR_line_MHz": 18.5}, "F1": {"Vzz_1e21_V_per_m2": 4.55, "asymmetry": 0.6}, "F2": {"Vzz_1e21_V_per_m2": 4.51, "asymmetry": 0.18}}}, "ground_state": {"method": "r²SCAN+U", "program": "dft", "energy_above_hull_meV_per_atom": 30, "magnetic_order": "ferromagnetic", "kind_of_order_is_decided_in_this_method": false}, "notes_on_the_results": {"notes": ["By Löwdin's projections, Co's d orbitals hold 7.19 electrons, and dxy + dx²−y² − (dxz + dyz)/2 − dz² is +0.28, with z along the axis of Vzz. These counts move charge from anions to cations, so they compare only between sites with like neighbours, and to about 0.03 electron. A positive imbalance makes Vzz more positive, but uneven p orbitals, which aren't counted, often outweigh it.", "Where the asymmetry is near 1, Vzz's sign and axis say little.", "The remaining notes are on the crystal's structure and ground state.", "Another structure of this formula, one built by analogy with a form of Ba₂CuF₆, in space group Cmce too but with its atoms arranged differently, lies 28 meV per atom below the crystal.", "Another structure of this formula, one from the Materials Project in space group I4/mmm, lies 23 meV per atom below the crystal.", "The magnetic order is undecided, since the lowest states are too close to rank with confidence.", "The electrons with a U may settle in several states, and this is the lowest that a search found in this cell."]}, "run_times": {"this_property": ["r²SCAN+U single point with electric field gradients (18 atoms, 128 k-points, spin-polarised): 40 s on 16 vCPUs (AMD EPYC).", "r²SCAN+U single point (18 atoms, 128 k-points, spin-polarised): 45 s on 16 vCPUs (AMD EPYC).", "Together these used 23 vCPU-minutes."]}}